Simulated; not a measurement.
{"formula": "LiSrTa2O6(OH)", "space_group": "Ama2", "property": "elastic stiffness", "method": {"name": "r²SCAN, from the stresses under small strains with the atoms relaxed, at 0 K", "program": "dft", "known_error": "In our tests of r²SCAN on semiconductors and insulators without moments, the bulk modulus was typically 6% from the measured one (167 crystals), and the shear modulus 4%, mostly too high (57)."}, "notes": ["The values leave out spin–orbit coupling.", "The remaining notes are on the crystal's structure and ground state.", "The gap in r²SCAN is typically 20 to 30% too narrow, by our tests."], "caution": "Some of these results are doubtful; see the notes after them.", "values": {"bulk_modulus_GPa": null, "shear_modulus_GPa": null, "young_modulus_GPa": null, "poisson_ratio": null, "elastically_stable": null, "elastic_constants_GPa": null, "density_g_per_cm3": 6.56}, "structure": {"cell": {"a": 5.562, "b": 5.531, "c": 18.736}, "sites": [["Li", "4a", 0, 0, 0], ["Sr", "4b", 0.25, 0.2483, 0.2437], ["Ta", "4b", 0.25, 0.2489, 0.6316], ["Ta", "4b", 0.25, 0.2478, 0.8587], ["O", "4a", 0, 0, 0.1239], ["O", "4a", 0, 0, 0.346], ["O", "4a", 0, 0, 0.6433], ["O", "4a", 0, 0, 0.8323], ["O", "4b", 0.25, 0.2054, 0.9539], ["O", "4b", 0.25, 0.2311, 0.5242], ["O", "4b", 0.25, 0.2863, 0.7351], ["H", "4b", 0.25, 0.0777, 0.4992]], "relaxed_in": "r²SCAN", "starting_structure": "a calculated one from the Materials Cloud three-dimensional crystals database, as copied in the data set Massive Atomic Diversity"}, "ground_state": {"method": "r²SCAN", "program": "dft", "energy_above_hull_meV_per_atom": 19, "magnetic_order": "none"}, "notes_on_the_results": {"notes": ["A strain of about 1% moves atoms by up to 0.24 Å, too far for the stresses to be taken as linear in it, so there are no reliable elastic constants. The crystal is very soft along that motion, or unstable. Atoms of the site O1, counting that element's sites in the structure's order, move furthest, one of them roughly along [110], under the strain ε₂ = −1%, ε₅ = +1.5% (x along a and y in the plane of a and b).", "A linear fit to the stresses all the same gives, in GPa, C₁₁ = 283, C₁₂ = 88.0, C₁₃ = 37.5, C₂₂ = 214, C₂₃ = 33.6, C₃₃ = 63.6, C₄₄ = 53.4, C₅₅ = 41.0, C₆₆ = 137 (atoms relaxed under strains of about 1%, x along a and y in the plane of a and b). Hill's mean of those gives a bulk modulus of 78.0 GPa and a shear modulus of 63.0 GPa. These numbers may be far off, and don't count as results."]}, "run_times": {"this_property": ["r²SCAN relaxation in a fixed cell for the elastic constants, 6 runs (24 atoms, 72 k-points): from 21 s to 44 s (both of those: 8 steps) on 16 vCPUs (AMD EPYC), summing to 3.5 min."]}}